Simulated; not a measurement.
{"formula": "BaSbSe2F", "space_group": "P4/nmm", "property": "electric field gradients and quadrupole couplings", "method": {"name": "r²SCAN+rVV10", "program": "dft", "known_error": "In our tests on 74 crystals, 83 quadrupole couplings of various elements lay typically 10% from the measured ones, and within 25% four times in five, though small ones can be far off."}, "notes": ["The gradients are for atoms at rest. Vzz is the tensor's principal value of largest size. A coupling is the size of eQVzz/h, for the isotope's tabulated quadrupole moment Q (Stone, IAEA, INDC(NDS)-0833, 2021). A site's number counts its element's sites in the structure's order.", "Spin–orbit coupling is left out, which can move the gradients at and beside Sb. In our tests it moved some heavy elements' by next to nothing, and Bi's in Bi₂Se₃ by over half.", "The remaining notes are on the crystal's structure and ground state.", "The ground state's two gaps alone don't show whether spin–orbit coupling has inverted the bands."], "caution": "The crystal's structure or ground state is in some doubt; see the notes after the results.", "values": {"sites": {"Ba": {"Vzz_1e21_V_per_m2": 2.71, "asymmetry": 0.0, "isotope": "137Ba", "quadrupole_coupling_size_MHz": 15.5, "highest_NQR_line_MHz": 7.73}, "Sb": {"Vzz_1e21_V_per_m2": -20.1, "asymmetry": 0.0, "Vzz_axis": "along c (towards a neighbouring Se)", "isotope": "121Sb", "quadrupole_coupling_size_MHz": 265, "highest_NQR_line_MHz": 79.4}, "Se1": {"Vzz_1e21_V_per_m2": -35.4, "asymmetry": 0.0}, "Se2": {"Vzz_1e21_V_per_m2": 28.9, "asymmetry": 0.0}, "F": {"Vzz_1e21_V_per_m2": 1.03, "asymmetry": 0.0}}}, "structure": {"origin_choice": 2, "cell": {"a": 4.2, "c": 14.651}, "sites": [["Ba", "2c", 0.25, 0.25, 0.1075], ["Sb", "2c", 0.25, 0.25, 0.6253], ["Se", "2c", 0.25, 0.25, 0.3915], ["Se", "2c", 0.25, 0.25, 0.797], ["F", "2a", 0.75, 0.25, 0]], "relaxed_in": "r²SCAN+rVV10", "starting_structure": "a calculated one from the Open Quantum Materials Database"}, "ground_state": {"method": "r²SCAN+rVV10", "program": "dft", "energy_above_hull_meV_per_atom": 53, "magnetic_order": "none"}, "notes_on_the_results": {"notes": ["By Löwdin's projections, Sb's p orbital along the axis of Vzz holds 0.87 electrons, and the two across it 0.80 each on average. These counts move charge from anions to cations, so they compare only between sites with like neighbours, and to about 0.03 electron. In our tests an imbalance of under 0.2 electron followed the gradient poorly.", "The remaining notes are on the crystal's structure and ground state.", "The crystal lies 53 meV per atom above another structure of this formula, a measured one (COD 1101163) in space group P-1.", "In r²SCAN+rVV10, a gap as narrow as this crystal's is often half the real one, or less."]}, "run_times": {"this_property": ["r²SCAN+rVV10 single point with electric field gradients (10 atoms, 243 k-points): 14 s on 4 vCPUs (AMD EPYC).", "r²SCAN+rVV10 single point (10 atoms, 243 k-points): 22 s on 4 vCPUs (AMD EPYC).", "Together these used 2.4 vCPU-minutes."]}}